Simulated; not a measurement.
{"formula": "K3BAs2", "space_group": "C2/c", "property": "point defect", "of": {"defect": "Si on B's site"}, "method": {"name": "r²SCAN+rVV10 supercell at one k-point, searched from several starting structures in PBEsol, corrected for its size, and set against HSE06's band edges", "program": "VASP 6.6.1, with our DFT code for the band edges and the permittivity, and pydefect 0.10.1 for the correction"}, "notes": ["Charges from +1 to −3 were calculated, in a supercell of 48 atoms whose images lie 10.5 Å apart. There, at one mean-value k-point, away from Γ, VASP relaxed 17 defect structures with PBEsol, and then, with r²SCAN+rVV10, the best at each charge that the defect held. A relaxation stops, often at its first step in the second functional, once it is predicted to gain under 4 meV more in the first or 8 meV in the second, and that gain is counted. One that runs out of steps may have up to 50 meV left. The size correction (after Kumagai and Oba) uses a static permittivity of 6.6 to 11.4 by axis.", "The remaining notes are on the crystal's structure and ground state.", "The gap in r²SCAN+rVV10 is typically 20 to 30% too narrow, by our tests."], "caution": "Some of these results are doubtful; see the notes after them.", "structure": {"cell": {"a": 9.483, "b": 8.987, "c": 9.194, "beta": 111.88}, "sites": [["K", "4e", 0, 0.1475, 0.25], ["K", "8f", 0.2025, 0.4467, 0.982], ["B", "4e", 0, 0.7838, 0.25], ["As", "8f", 0.1324, 0.2214, 0.6424]], "relaxed_in": "r²SCAN+rVV10", "starting_structure": "a calculated one from the Materials Project"}, "values": {"host_band_gap_eV": 2.1, "stable_charges": [1, 0, -1], "transition_levels": [{"charges": "+1/0", "above_valence_band_eV": 0.43, "below_conduction_band_eV": 1.68}, {"charges": "0/-1", "above_valence_band_eV": 1.28, "below_conduction_band_eV": 0.83}], "formation_energy_with_fermi_level_at_valence_band_top_eV": {"+1": 1.08, "0": 1.51, "-1": 2.79, "-2": 5.47}, "formation_energy_with_fermi_level_in_mid_gap_eV": 1.51, "growth_for_these_energies": {"favours_the_defect": "most", "chemical_potentials_from_elements_at_0_K_eV": {"Si": -0.78, "B": -0.12}, "in_equilibrium_with": ["solid B₆As from the Materials Project", "solid K₅As₄ from the Materials Project", "solid K₅SiAs₃ (structure by analogy)"]}, "unpaired_electrons": {"+1": 0, "0": 1, "-1": 0}, "capture_of_a_carrier": {"charge_before": -1, "captures": "hole", "zero_phonon_line_eV": 1.28, "relaxation_energy_eV": 0.53, "mean_phonon_energy_meV": 30, "huang_rhys_factor": 17.9, "classical_barrier_to_nonradiative_capture_eV": 0.26, "emission_peak_if_radiative_eV": 0.74, "emission_width_at_300_K_eV": 0.41}}, "ground_state": {"method": "r²SCAN+rVV10", "program": "our DFT code", "energy_above_hull_meV_per_atom": 0, "magnetic_order": "none"}, "notes_on_the_results": {"notes": ["Aligned by the mean electrostatic potential, HSE06's valence-band top lies 0.16 eV below r²SCAN+rVV10's, and its conduction-band bottom 0.14 eV above r²SCAN+rVV10's, whose gap is 1.81 eV with the supercell's settings. Unless it is said below, a deep level stays put while those edges move, so its depth changes by that edge's shift.", "At a charge of +1, it has 2 As at 2.11 Å, where B had 2 As at 1.87 Å. At a charge of 0, with one unpaired electron and 71% of the atoms' spin on one Si and two As, it has 2 As at 2.21 Å, where B had 2 As at 1.87 Å, and lies 0.5 Å off the site. At a charge of −1, it has 2 As at 2.28 Å, where B had 2 As at 1.87 Å, and lies 0.8 Å off the site, and one K atom has moved 0.7 Å away from the defect's site.", "At a charge of −1 the defect can capture a hole from the valence-band top, which frees 1.28 eV. The atoms then move, by 3.2 amu^½ Å in mass-weighted distance, and give 0.53 eV to phonons, so the emission peaks at 0.74 eV. Of that relaxation, 0.21 eV is the correction for the cell's size, mostly for the ions' polarisation beyond it. The motion and its forces are only those within the cell. By the forces that set off that motion, the phonons' mean energy is 30 meV, and so the Huang–Rhys factor is 18. That makes the band 0.30 eV wide at half its height in the cold, and 0.41 eV at 300 K. The two states' parabolas cross 0.26 eV up, which is the classical barrier to capture without light. Any error in HSE06's gap passes into these energies. Stiff modes rule the phonons' mean energy, so the Huang–Rhys factor is a lower bound. In our tests in GaN, this method's emission peaks were 0.15 to 0.9 eV too low.", "With the Fermi level at the valence-band top, the formation energy is 8.50 eV at a charge of −3. By these runs that charge is never stable, and in a larger cell the defect may not keep it.", "The supercell's shape and volume were held, and the strain around this Si reaches its images, so the formation energies may be too high or too low.", "At a charge of −2, where it isn't stable, the last carriers may be the band's own, which only so small a cell holds near the defect. Only the nearest neighbours are listed, so longer bonds may be left out."], "on_the_method": {"known_error": "Twenty donors' levels were 0.15 eV from measured ones on average, but the seven deeper than 0.1 eV were 0.4 off and the worst 1.4; formation energies were 0.5 eV off for Schottky and Frenkel pairs, nearly all in halides, and a like calculation of neutral oxygen vacancies was 0.8 eV off."}}, "run_times": {"this_property": ["Our DFT code, r²SCAN single point, 2 runs (12 atoms): 8 s (32 k-points) and 21 s (128 k-points) on 4 vCPUs (AMD EPYC).", "Our DFT code, r²SCAN single point with band energies (12 atoms, 32 k-points, bands at 72 k-points): 10 s on 16 vCPUs (AMD EPYC).", "Our DFT code, r²SCAN single point with band energies, 2 runs (12 atoms, 32 k-points): 11 s (bands at 15 k-points) and 15 s (bands at 21 k-points) on 4 vCPUs (AMD EPYC).", "Our DFT code, HSE06 single point with band energies (12 atoms, 45 k-points, bands at 4 k-points): 2.8 min on 16 vCPUs (AMD EPYC).", "Our DFT code, r²SCAN single point with band energies (12 atoms, 75 k-points, bands at 4 k-points): 11 s on 4 vCPUs (AMD EPYC).", "Our DFT code, r²SCAN DFPT Γ-point phonons, permittivity and Born charges with their ground state (12 atoms, 45 k-points, further k-points of its own for the field's response): 36 s on 16 vCPUs (AMD EPYC).", "pydefect, finite-size charge corrections, 19 runs: 2 to 3 s each on 4 vCPUs (AMD EPYC), summing to 43 s.", "Its runs, timed or not, include those on the perfect crystal, and any on an element, but not those behind its hull of competing phases."]}}